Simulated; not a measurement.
{"formula": "SrHfO3", "space_group": "I4/mcm", "property": "point defect", "of": {"defect": "F on O's site", "site": ["O", "8h", 0.1958, 0.6958, 0]}, "method": {"name": "HSE06 supercell at one k-point, with the atoms held where r²SCAN left them after a search in PBEsol, and corrected for its size", "program": "VASP 6.6.1, with our DFT code for the band gap and the permittivities, and pydefect 0.10.1 for the correction", "known_error": "Twenty donors' levels were 0.13 eV from measured ones on average, but the eight deeper than 0.1 eV were 0.3 off and the worst 1.2."}, "notes": ["Charges from +1 to −1 were calculated, in a supercell of 60 atoms whose images lie 10.0 Å apart. There, at one mean-value k-point, away from Γ, VASP relaxed eleven defect structures with PBEsol, and then, with r²SCAN, the best at each charge that the defect held. A relaxation stops, often at its first step in the second functional, once it is predicted to gain under 4 meV more in the first or 8 meV in the second, and that gain is counted. One that runs out of steps may have up to 50 meV left. The size correction (after Kumagai and Oba) uses a static permittivity of 26 to 38 by axis. Of two sites it is on the one that is lowest at a charge of +1, by 0.13 eV in PBEsol. Its other charges were started only there, and on another site its levels may differ.", "Only the nearest neighbours are listed, so longer bonds may be left out.", "The remaining notes are on the crystal's structure and ground state.", "A real form can lie above another if it is made at high pressure or temperature. DFT can also misrank two forms, as r²SCAN puts rutile above anatase, and hcp Co above bcc.", "The gap in r²SCAN is typically 20 to 30% too narrow, by our tests.", "With spin–orbit coupling a gap in r²SCAN is usually too narrow, so it needn't be nearer the real one than the gap without."], "caution": "Some of these results are doubtful; see the notes after them.", "structure": {"cell": {"a": 5.742, "c": 8.295}, "sites": [["Sr", "4b", 0, 0.5, 0.25], ["Hf", "4c", 0, 0, 0], ["O", "4a", 0, 0, 0.25], ["O", "8h", 0.1958, 0.6958, 0]], "relaxed_in": "r²SCAN", "starting_structure": "a calculated one from the Materials Project"}, "values": {"host_band_gap_eV": 5.72, "stable_charges": [1, 0], "transition_levels": [{"charges": "+1/0", "above_valence_band_eV": 5.72, "below_conduction_band_eV": 0.0, "kind": "shallow donor"}]}, "ground_state": {"method": "r²SCAN", "program": "our DFT code", "energy_above_hull_meV_per_atom": 7, "magnetic_order": "none"}, "notes_on_the_results": {"notes": ["The perfect crystal gains by a distortion that a defect or a carrier set off in another calculation, so it is probably unstable at 0 K, and these numbers are for the undistorted form.", "VASP then ran HSE06 on three of the defect's structures and on the perfect cell, with the atoms held. Those are the states that were stable in r²SCAN or might become so, and the hybrid hasn't tested any other charge. The valence-band top is the perfect cell's highest level, moved by r²SCAN's step from its k-point to the true top, and the gap of 5.7 eV is HSE06's by our DFT code. These values leave out spin–orbit coupling, which narrows the ground state's gap by 0.12 eV.", "As the Fermi level rises through the gap, the defect's charge goes from +1 to 0. (+1/0) is shallow: no deeper state of its electron was found, and a hydrogen-like model with a calculated band mass of 0.71 free-electron masses binds it by under 0.01 eV. No negative state was found to be stable in the gap (though the crossing (+1/−1) lies only 0.03 eV inside the conduction band).", "Counting from the valence-band top, the study from r²SCAN's energies, in the same gap, has (+1/−1) at 5.70 eV.", "At a charge of +1, it has 2 Hf at 2.21 Å and 2 Sr at 2.58 to 2.87 Å, where O had 2 Hf at 2.08 Å and 2 Sr at 2.61 Å.", "A shallow level's depth isn't the hybrid's own, since the model takes its mass and permittivity from the study in r²SCAN. HSE06 often makes so wide a gap too narrow, by a few tenths of an eV or, in the widest, by over 2 eV, so levels may lie further from one edge or both than is given, and one just inside the true gap may be missed.", "The remaining notes are on the crystal's structure and ground state.", "The crystal lies 7 meV per atom above another structure of this formula, one from the Materials Project in space group Pnma."]}, "run_times": {"this_property": ["Our DFT code, HSE06 single point with band energies (10 atoms, 75 k-points, bands at 2 k-points): 29 s on 16 vCPUs (AMD EPYC).", "Our DFT code, r²SCAN single point with band energies (10 atoms, 5×5×5 k-mesh, bands at 4 k-points): 9 s on 4 vCPUs (AMD EPYC).", "Our DFT code, r²SCAN DFPT Γ-point phonons, permittivity and Born charges with their ground state (10 atoms, 75 k-points, further k-points of its own for the field's response): 50 s on 4 vCPUs (Intel Xeon 6975P-C).", "pydefect, finite-size charge corrections, 13 runs: 2 to 3 s each on 4 vCPUs (AMD EPYC), summing to 28 s.", "Its runs, timed or not, include those on the perfect crystal, and the semilocal search for the defect's structures."]}}